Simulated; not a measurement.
{"formula": "MnSn5Se6", "space_group": "C2/m", "property": "electronic permittivity and Born charges", "method": {"name": "HSE06 perturbation theory, with the ions held, on the structure from r²SCAN+rVV10, in its magnetic order", "program": "dft", "known_error": "In our tests of HSE06 on 15 magnetic insulators, beside four in which it gave no value or didn't finish, the electronic permittivity was typically 6% from the measured one, and no crystal's mean error was much over 10%, except in two compounds of Eu, whose values were 20 and 51% too high."}, "notes": ["The indices and the reflectance, at normal incidence, hold well below the gap and above the vibrations, and the polarisability is by Clausius and Mossotti's relation. A single permittivity is a mean over directions, and the single index and the reflectance follow from the mean electronic permittivity. The principal indices are listed lowest first, and the birefringence is their spread.", "Tensors have x along a and y in the plane of a and b, and a Born tensor is that of the atom at its site's listed position, with a row for each direction of the field. An element's sites are numbered in the structure's order.", "The structure's stability wasn't tested in HSE06.", "The values leave out spin–orbit coupling.", "The remaining notes are on the crystal's structure and ground state.", "r²SCAN+rVV10 can choose the wrong magnetic order, or give one to a crystal that really has none."], "caution": "Some of these results are doubtful; see the notes after them.", "values": {"electronic_permittivity": 22.0, "refractive_index": 4.69, "principal_refractive_indices": [4.575, 4.723, 4.764], "birefringence": 0.189, "reflectance_below_the_gap": 0.42, "electronic_polarisability_Å3_per_formula_unit": 64.7, "electronic_permittivity_tensor": [[22.7, 0, 0], [0, 20.9, 0], [0, 0, 22.3]], "born_charges_e": [{"site": "Mn", "mean": 3.29, "tensor": [[3.17, 0, 0.03], [0, 3.37, 0], [0.01, 0, 3.33]]}, {"site": "Sn1", "mean": 5.42, "tensor": [[4.97, 0, 1.23], [0, 5.53, 0], [1.19, 0, 5.77]]}, {"site": "Sn2", "mean": 5.67, "tensor": [[5.93, 0, 0.03], [0, 5.5, 0], [-0.16, 0, 5.59]]}, {"site": "Sn3", "mean": 5.08, "tensor": [[5.49, 0, -0.77], [0, 4.35, 0], [-0.71, 0, 5.41]]}, {"site": "Se1", "mean": -4.7, "tensor": [[-4.29, 0, -0.88], [0, -4.87, 0], [-0.72, 0, -4.94]]}, {"site": "Se2", "mean": -5.2, "tensor": [[-5.6, 0.61, 0.5], [0.36, -4.71, 1.09], [0.49, 1.24, -5.3]]}]}, "structure": {"cell": {"a": 7.26, "b": 12.461, "c": 7.258, "beta": 109.3}, "sites": [["Mn", "2a", 0, 0, 0], ["Sn", "2d", 0, 0.5, 0.5], ["Sn", "4g", 0, 0.3294, 0], ["Sn", "4h", 0, 0.1628, 0.5], ["Se", "4i", 0.2331, 0, 0.7523], ["Se", "8j", 0.2316, 0.1549, 0.2314]], "relaxed_in": "r²SCAN+rVV10", "starting_structure": "a calculated one from the Alexandria database"}, "ground_state": {"method": "r²SCAN+rVV10", "program": "dft", "energy_above_hull_meV_per_atom": 61, "magnetic_order": "antiferromagnetic"}, "notes_on_the_results": {"notes": ["Those differ slightly, which adds to the error of any difference between the runs, and can by itself fail a check.", "The field's first k-mesh was too coarse, so HSE06's response is from a finer one.", "Where the gap without exact exchange is narrow or closed, as it is here, HSE06's electronic permittivity can be far off.", "The remaining notes are on the crystal's structure and ground state.", "Calculated moments can open a gap as narrow as this crystal's in one that is really a metal, as r²SCAN's do in TaSe₂, though a real gap may also be wider."]}, "run_times": {"this_property": ["HSE06 single point (24 atoms, 18 k-points, spin-polarised): 46 s on 16 vCPUs (AMD EPYC).", "HSE06 DFPT permittivity and Born charges with their ground state (24 atoms, 18 k-points, spin-polarised): 2.2 h on 32 vCPUs (Intel Xeon).", "PBEsol+U single point, 4 runs (24 atoms, spin-polarised): from 14 s (8 k-points, light settings) to 41 s (16 k-points) on 4 vCPUs (Intel Xeon), summing to 1.7 min.", "PBEsol+U single point (24 atoms, 144 k-points, spin-polarised): 1.7 min on 16 vCPUs (Intel Xeon).", "PBEsol+U search for the lowest filling of the orbitals, 2 runs (24 atoms, 4 k-points, spin-polarised, light settings): 21 to 25 s each on 4 vCPUs (Intel Xeon).", "PBEsol+U single point with band energies, 4 runs (24 atoms, 144 k-points, spin-polarised): from 62 s (bands at 38 k-points) to 2.1 min (bands at 9 k-points) on 16 vCPUs, summing to 6.9 min.", "HSE06 DFPT permittivity and Born charges with their ground state (24 atoms, 75 k-points, further k-points of its own for the field's response, spin-polarised): 5.1 h on 32 vCPUs (Intel Xeon).", "Together these used 238 vCPU-hours."]}}